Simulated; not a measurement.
{"formula": "InGaSn5", "space_group": "P4/mmm", "property": "orbital make-up of the electronic states", "method": {"name": "r²SCAN, with Löwdin's projections of the states", "program": "our DFT code", "known_error": "In our tests on 61 crystals, our DFT code and VASP agreed within 0.05 eV on a centre and 1 point on a share nine times in ten, but another choice of orbitals often changes a share by 10 to 60% of itself, and typically moves a centre by 0.1 eV, or by 0.3 for an early metal's d and 0.7 for a metal's p."}, "notes": ["Our DFT code projects the states on free atoms' orbitals, made orthogonal by Löwdin's method, and our own script averages over energy, so counts and shares are approximate.", "A shell's centre is the mean energy of the middle 80% of its filled states, over all its element's atoms, and its marks are the means around their 10% and 90% points. Its count includes its share of the bonds, so a formally empty shell has one too.", "Energies are from the Fermi level, and states are counted down to −17 eV. A shell may have gaps between its marks, so its centre is a mean and needn't be a level. Weight in a distant band can pull a mark far out, and the centre too.", "Densities of states are of both spins, and are converged to about 5%, except beside narrow peaks and in dips. Those at the Fermi level are averaged over about 0.1 eV, so beside a steep edge they take in its tail.", "The rest of the states lies in shells that aren't named, such as most elements' outer s, or in no orbital, as between the atoms.", "These states are calculated without spin–orbit coupling, which would split In 5p and Sn 5p.", "The remaining notes are on the crystal's structure and ground state.", "r²SCAN puts grey tin, the reference for Sn, about 0.1 eV per atom too far below white tin, the metal (against the real difference in Mehl et al., arXiv:2010.07168). So a metal's formation energy can be about 0.1 eV too high for each Sn atom, as our fit to measured intermetallics also finds, with a wide scatter. That changes its energy above the hull only where elemental Sn is a competing phase."], "structure": {"cell": {"a": 4.715, "c": 8.438}, "sites": [["In", "1a", 0, 0, 0], ["Ga", "1b", 0, 0, 0.5], ["Sn", "1c", 0.5, 0.5, 0], ["Sn", "4i", 0, 0.5, 0.2874]], "relaxed_in": "r²SCAN", "starting_structure": "a calculated one from the Alexandria database"}, "values": {"filled_shells": {"In 5s": {"electrons_per_atom": 1.5, "centre_eV": -4.38, "lower_mark_eV": -8.5, "upper_mark_eV": -1.0}, "In 5p": {"electrons_per_atom": 1.6, "centre_eV": -4.3, "lower_mark_eV": -9.5, "upper_mark_eV": -0.6}, "Ga 4s": {"electrons_per_atom": 1.3, "centre_eV": -5.92, "lower_mark_eV": -10.1, "upper_mark_eV": -1.3}, "Ga 4p": {"electrons_per_atom": 2.1, "centre_eV": -4.36, "lower_mark_eV": -8.9, "upper_mark_eV": -0.8}, "Sn 5s": {"electrons_per_atom": 1.6, "centre_eV": -6.48, "lower_mark_eV": -9.9, "upper_mark_eV": -1.7}, "Sn 5p": {"electrons_per_atom": 2.2, "centre_eV": -3.24, "lower_mark_eV": -8.2, "upper_mark_eV": -0.5}}, "states_at_the_fermi_level_per_eV_per_atom": 0.49, "mean_states_per_eV_per_atom_in_ranges_from_the_fermi_level": {"−1.5 to 0 eV": 0.47, "−0.3 to 0 eV": 0.52, "0 to 0.3 eV": 0.5, "0 to 1.5 eV": 0.5}, "shares_at_the_fermi_level_percent": {"Sn 5p": 61, "Sn 5s": 13, "In 5p": 9, "Ga 4p": 7, "In 5s": 4, "Ga 4s": 3, "the rest": 3}, "states_at_the_fermi_level_per_eV_per_atom_of_its_element": {"In 5s": 0.13, "In 5p": 0.3, "Ga 4s": 0.11, "Ga 4p": 0.25, "Sn 5s": 0.09, "Sn 5p": 0.42}}, "ground_state": {"method": "r²SCAN", "program": "our DFT code", "energy_above_hull_meV_per_atom": 192, "magnetic_order": "none"}, "notes_on_the_results": {"notes": ["Within 1.5 eV of the Fermi level the density of states, per eV and atom and averaged over about 0.1 eV, is highest (0.56) at the upper end of that range. Within 1.5 eV of the Fermi level it is lowest (0.37) at −0.85 eV."]}, "run_times": {"this_property": ["Our DFT code, r²SCAN single point with density of states (7 atoms, 320 k-points, 1,568-point k-mesh for the density of states): 33 s on 4 vCPUs (AMD EPYC)."]}}